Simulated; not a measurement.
{"formula": "Y5Co4", "space_group": "C2/m", "property": "relaxed structure and formation energy", "method": {"name": "r²SCAN", "program": "dft", "known_error": "On magnetic metals in our tests, it missed measured formation enthalpies by 0.08 eV per atom and volumes by 2% on average. Its competing phases and elements may have used any of our builds. Put on one zero, their energies agreed within 0.13 meV per atom in nine of ten, but about one magnetic run in fifty ended in another state."}, "notes": ["A learned potential took the relaxation's first steps, and DFT finished it. No distortion of lower symmetry was looked for, except any that an order of spins or orbitals brings, so the crystal may be unstable against one.", "The hull is built from a list of measured and predicted phases of these elements, in the same method. Most of those were relaxed by a learned potential and then loosely by DFT, which in a few left the potential's cell as it was.", "In our tests the cohesive energies of 22 transition metals missed by 0.4 eV per atom on average, and a compound carries its elements' errors in proportion.", "The states at the Fermi level are averaged over about 0.1 eV.", "A label such as Y1 counts that element's sites, in the structure's order.", "The formation energy is relative to hcp Y (ferromagnetic in r²SCAN, unlike the real metal; the moments lower that metal by about 40 meV per Y atom) and ferromagnetic fcc Co (lower in r²SCAN than its usual form).", "Our list of phases has no other structure of this formula, so none was compared.", "r²SCAN puts the magnetic metals Cr, Fe and Co too low in energy beside many of their compounds, so one that has been made can seem unstable, most of all where that element is among its competing phases. In our tests, the formation energies of CoSb, Co₂P, Zr₂Co, HfCo₂, FeGe, FeSi and Cr₃Si lay about 0.1 to 0.2 eV per atom above measured ones, but those of Pt's alloys with Cr or Fe (CrPt₃, FePt, FePt₃ and Fe₃Pt) lay about as far below.", "r²SCAN can give a metal moments that are too large, or that the real one lacks, and can choose the wrong order."], "caution": "Some of these results are doubtful; see the notes after them.", "values": {"formation_energy_eV_per_atom": -0.037, "energy_above_hull_meV_per_atom": 66, "cohesive_energy_eV_per_atom": 4.43, "band_gap_eV": 0.0, "states_at_fermi_level_per_eV_per_atom": 0.55, "unenhanced_sommerfeld_coefficient_mJ_per_K2_per_mol_of_atoms": 1.29, "density_g_per_cm3": 5.73, "volume_Å3_per_atom": 21.9, "magnetic_order": "antiferromagnetic", "kind_of_order_is_decided_in_this_method": true, "net_moment_μB_per_formula_unit": 0.0, "dimensions_of_bonding": 3, "is_polar": false, "nearest_neighbours_Å": {"Co–Co": 2.22, "Y–Co": 2.82}, "neighbours": {"Y1": "4 Co at 2.82 Å and 8 Y (4 at 3.42, 2 at 3.47 and 2 at 3.52 Å)", "Y2": "7 Co (2 at 2.95, 4 at 2.99 and 1 at 3.23 Å) and 7 Y at 3.52 to 3.69 Å", "Y3": "6 Co at 2.92 to 3.37 Å and 6 Y at 3.42 to 3.69 Å", "Co1": "2 Co at 2.22 and 2.25 Å (119° apart) and 7 Y (4 at 2.95, 2 at 2.99 and 1 at 3.23 Å)", "Co2": "1 Co at 2.22 Å and 8 Y at 2.82 to 3.37 Å"}, "lowest_mixture_of_other_formulas": [{"formula": "YCo", "space_group": "R-3m", "share_of_atoms": 0.889, "formation_energy_eV_per_atom": -0.116, "structure_is_from": "the Materials Project"}, {"formula": "Y", "share_of_atoms": 0.111}], "energy_above_that_mixture_meV_per_atom": 66}, "structure": {"cell": {"a": 10.606, "b": 4.173, "c": 9.501, "beta": 110.38}, "sites": [["Y", "2a", 0, 0, 0], ["Y", "4i", 0.1109, 0, 0.3952], ["Y", "4i", 0.2364, 0, 0.8227], ["Co", "4i", 0.4134, 0, 0.3901], ["Co", "4i", 0.4567, 0, 0.1773]], "relaxed_in": "r²SCAN", "before_relaxation": {"source": "a calculated one from the Alexandria database", "space_group": "C2/m", "cell": {"a": 10.756, "b": 4.01, "c": 9.455, "beta": 110.36}, "sites": [["Y", "2a", 0, 0, 0], ["Y", "4i", 0.1098, 0, 0.3965], ["Y", "4i", 0.2345, 0, 0.8208], ["Co", "4i", 0.4076, 0, 0.3891], ["Co", "4i", 0.4553, 0, 0.171]]}}, "notes_on_the_results": {"notes": ["The relaxed crystal is itself among the listed phases, one from Alexandria.", "In its magnetic order, a distortion strains the crystal by up to 0.7% and shifts atoms by up to 0.02 Å, which is averaged out in the structure that is given."]}, "run_times": {"relaxation_and_ground_state": ["The learned potential PET-OMat, first guess at the structure, which DFT may not use (9 atoms): 8 s on 4 vCPUs (Intel Xeon).", "r²SCAN single point, 2 runs (9 atoms): 15 s (48 k-points, spin-polarised) and 17 s (240 k-points, light settings) on 4 vCPUs (AMD EPYC).", "r²SCAN single point, 36 runs (spin-polarised): from 12 s (9 atoms, 240 k-points, light settings) to 1.7 min (18 atoms, 256 k-points) on 16 vCPUs, summing to 18 min.", "r²SCAN relaxation, 2 runs (spin-polarised): 37 s (9 atoms, 240 k-points, 8 steps) and 1.9 min (18 atoms, 112 k-points, 7 steps) on 16 vCPUs (AMD EPYC).", "r²SCAN single point (9 atoms, 240 k-points, spin-polarised, light settings): 29 s on 16 vCPUs (AMD EPYC).", "r²SCAN single point with band energies (18 atoms, 256 k-points, bands at 319 k-points, spin-polarised): 2.6 min on 16 vCPUs (AMD EPYC).", "Together these used 6.3 vCPU-hours."]}}